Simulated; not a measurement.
{"formula": "Yb(OH)2Cl", "space_group": "P2_1/m", "property": "phonon spectrum", "method": {"name": "harmonic phonons by finite displacements in r²SCAN+rVV10", "program": "The DFT code for the forces and phonopy 4.13 for the interpolation, with our own scripts for the force constants and sums", "known_error": "Our tests against measurement had no spectrum whose electrons changed their state."}, "notes": ["Wavevectors q are in the reciprocal axes of the conventional cell.", "The values leave out spin–orbit coupling.", "The remaining notes are on the crystal's structure and ground state.", "r²SCAN binds trivalent Yb too weakly, by about 0.6 eV for each Yb atom beyond its usual error, and divalent YbCl₂ by 0.4, in our tests against measurement. It also puts Yb's filled 4f levels too high, which narrows the gap of a compound of divalent Yb or closes it.", "Beside the open 4f shell of trivalent Ce, Eu or Yb, the gap in r²SCAN+rVV10 usually opens at the 4f levels, and was 4 to 8 times too narrow in our tests on five oxides.", "r²SCAN+rVV10 can choose the wrong magnetic order, or give one to a crystal that really has none."], "caution": "Some of these results are doubtful; see the notes after them.", "values": {"has_imaginary_modes": null, "highest_frequency_cm-1": null, "mean_frequency_cm-1": null, "zero_point_energy_meV_per_atom": null, "vibrational_entropy_J_per_K_mol_atoms": null, "isochoric_heat_capacity_J_per_K_mol_atoms": null}, "structure": {"cell": {"a": 6.097, "b": 3.532, "c": 6.545, "beta": 105.83}, "sites": [["Yb", "2e", 0.2162, 0.25, 0.3903], ["O", "2e", 0.0492, 0.25, 0.6628], ["O", "2e", 0.6062, 0.25, 0.4104], ["H", "2e", 0.1424, 0.25, 0.8087], ["H", "2e", 0.6257, 0.25, 0.2683], ["Cl", "2e", 0.7269, 0.25, 0.925]], "relaxed_in": "r²SCAN+rVV10", "starting_structure": "a measured one from the Crystallography Open Database"}, "ground_state": {"method": "r²SCAN+rVV10", "program": "dft", "energy_above_hull_meV_per_atom": 0, "magnetic_order": "antiferromagnetic"}, "notes_on_the_results": {"notes": ["The spectrum isn't settled, since shifts of the atoms by about 0.003 Å changed the energy or the moments by more than harmonic forces allow.", "So the following numbers, which the forces give all the same, don't count as values. They may be far off, and show neither that the crystal is stable nor that it would distort. They were found by frozen waves at 8 distinct wavevectors, interpolated by phonopy from a superlattice that is at least 7 Å across. The lowest mode is 33 cm⁻¹ at q = (0, 0, 1/2).", "At Γ the optical modes are at 103, 104, 112, 124, 141, 154, 160, 186, 203, 267, 287, 322, 322, 328, 362, 383, 387, 395, 425, 446, 465, 589, 620, 746, 751, 756, 759, 824, 845, 3668, 3668, 3681 and 3685 cm⁻¹. That is without the field of a longitudinal wave, with which the highest is 3715 cm⁻¹. No mode elsewhere is higher.", "On the zone's boundary, where a wave doubles the cell, the lowest mode at each point is 33 cm⁻¹ at q = (0, 0, 1/2), 46 cm⁻¹ at q = (1/2, 0, 0), 56 cm⁻¹ at q = (1/2, 0, 1/2), 72 cm⁻¹ at q = (0, 1/2, 0), 76 cm⁻¹ at q = (1/2, 1/2, 1/2), 79 cm⁻¹ at q = (0, 1/2, 1/2) and 82 cm⁻¹ at q = (1/2, 1/2, 0). The softest has 83% of its kinetic energy on Yb and 13% on O, and moves the atoms mostly along a.", "The sums over the zone give a mean frequency of 742 cm⁻¹, a zero-point energy of 138.0 meV per atom, and at 298 K an entropy of 18.2 and a heat capacity of 16.5 J/(K·mol of atoms). The lowest gap in the spectrum runs from 243 to 260 cm⁻¹."]}, "run_times": {"this_property": ["r²SCAN+rVV10 single point, 97 runs (spin-polarised): from 1.7 min (12 atoms, 384 k-points) to 78 min (24 atoms, 192 k-points) on 16 vCPUs (AMD EPYC), summing to 49 h.", "r²SCAN+rVV10 single point, with its SCF unconverged, 20 runs (spin-polarised): from 8.0 min (12 atoms, 384 k-points) to 34 min (24 atoms, 192 k-points) on 16 vCPUs (AMD EPYC), summing to 5.0 h.", "PBEsol+U single point, 4 runs (12 atoms, spin-polarised): from 9 s (36 k-points, light settings) to 35 s (72 k-points) on 4 vCPUs (AMD EPYC), summing to 72 s.", "PBEsol+U search for the lowest filling of the orbitals, 2 runs (12 atoms, 16 k-points, spin-polarised, light settings): 6 to 24 s each on 4 vCPUs (AMD EPYC).", "PBEsol+U relaxation, 2 runs (12 atoms, spin-polarised): 43 s (294 k-points, 2 steps) and 72 s (72 k-points, 12 steps) on 16 vCPUs (AMD EPYC).", "PBEsol+U single point with band energies, 2 runs (12 atoms, 294 k-points, spin-polarised): 22 s (bands at 138 k-points) and 25 s (bands at 10 k-points) on 16 vCPUs (AMD EPYC).", "PBEsol+U DFPT permittivity and Born charges with their ground state (12 atoms, 160 k-points, 640-point k-mesh for the field's response in a reduced basis, 896-point k-mesh for the sum of the electric susceptibility, spin-polarised): 3.6 min on 16 vCPUs (AMD EPYC).", "phonopy, phonon spectrum and thermal properties from given force constants (12 atoms): 4 s on 4 vCPUs (AMD EPYC).", "Together these used 859 vCPU-hours."]}}